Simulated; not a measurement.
{"formula": "NbIrZn2", "space_group": "F-43m", "property": "Bader charges", "method": {"name": "r²SCAN, with Bader's analysis of the density", "program": "our DFT code", "known_error": "In our tests on over 100 crystals, our DFT code's and VASP's mean charges of an element differed by 0.01 e in the median, and by about 0.3 e at most, in perchlorates, where our DFT code's match a calculation with all the electrons."}, "notes": ["Sites are numbered by element in the order of the structure's list, and are given only where an element's atoms differ by 0.05 e or more.", "A Bader charge is not an oxidation state: in a salt it's usually smaller, and in an alloy it also counts how the atoms share the space.", "Our own script averages the atoms' charges, and gives any maximum of the density on a bond between two like atoms of a non-metal or metalloid to those atoms.", "The values leave out spin–orbit coupling.", "The remaining notes are on the crystal's structure and ground state.", "In an intermetallic compound, boride, carbide or silicide of a transition metal, the gap in r²SCAN can be too wide as well as too narrow."], "values": {"mean_charges_e": {"Nb": 1.22, "Ir": -1.59, "Zn": 0.18}, "charges_of_unlike_sites_e": {"Zn1": 0.27, "Zn2": 0.1}, "mean_basin_volumes_Å3": {"Nb": 13.4, "Ir": 21.5, "Zn": 12.2}}, "structure": {"cell": {"a": 6.189}, "sites": [["Nb", "4a", 0, 0, 0], ["Ir", "4c", 0.25, 0.25, 0.25], ["Zn", "4b", 0.5, 0.5, 0.5], ["Zn", "4d", 0.75, 0.75, 0.75]], "relaxed_in": "r²SCAN", "starting_structure": "a calculated one from the Open Quantum Materials Database"}, "ground_state": {"method": "r²SCAN", "program": "our DFT code", "energy_above_hull_meV_per_atom": 21, "magnetic_order": "none"}, "run_times": {"this_property": ["Our DFT code, r²SCAN single point with Bader charges (4 atoms, 9×9×9 k-mesh): 8 s on 4 vCPUs (AMD EPYC)."]}}